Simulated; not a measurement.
{"material": "Hf0.5Zr0.5O2 with S on 1.56% of the anion sites, stress-free", "series": ["Fluorite oxides with 1 S on anion sites, in a cell of 32 formula units, stress-free: the host changes", "Hf0.5Zr0.5O2 with n S on anion sites, in a cell of 32 formula units, stress-free: the number n changes"], "method": "Plane-wave PAW DFT in our DFT code, with static nuclei, in a neutral periodic cell of 32 formula units, Hf16Zr16O63S. Structures were searched with the learned potential PET-MAD, which also proposed the steps, and relaxed on r²SCAN+rVV10's forces at the k-point (¼, ¼, ¼). Values in r²SCAN, PBEsol and LDA are each relaxed again in that functional, on its own lattice, and HSE06's are single points on the r²SCAN+rVV10 structures. Energies, gaps and charges are taken on four k-points that include Γ, after a search for lower electronic states, which also tries spin in the main method, and in the others if the gap is narrow. A gap is between the last filled and the first empty level there, a defect's included. The smooth cutoff is centred at 570 eV, or 510 eV in HSE06. The cell's edges are free and its angles held. The polar phase's long axis is a, its polar and spacer layers alternate along b, and its polar axis is c. Space groups are those of the pure oxides. The starting state was tested for a plateau by relaxing its atoms further, towards 0.001 eV/Å, and then its cell if they moved, and any fall of over 0.5 meV per formula unit was kept. The reversed states and any minimum on a route weren't tested so. The cations are in one fixed quasi-random arrangement. Coordinations are Hoppe's effective ones, with their weighted bond lengths. The dopants' and vacancies' sites aren't searched again in the reversed state, so it can differ in energy. Uniform reversal is a climbing elastic band on which the rows of anions along c are held in step, as is the ions' net shift along a and b. The atoms are otherwise free. A barrier is its top over the starting state. That top wasn't tested for a second unstable direction, so a lower way may lie beside it. The polarisation is half the charge that a reversal moves along c, by Berry phases. Those phases, and the images' and the reversed state's energies, are at (¼, ¼, ¼). The steepest slope is the field along c at which the band's own path would run downhill throughout. Nothing is relaxed in a field, so it only estimates the intrinsic coercive field. Real films switch by nuclei and moving walls, at lower fields. The free path holds no atoms, and its barrier depends on the cell's size. It was searched with PET-MAD, on which its way between the saddles rests. The other methods have only the saddle that is highest in the main one.", "known_errors": ["The checks against measurements give mean differences, for r²SCAN+rVV10 unless another method is named. Our marks were set beforehand. A value's is in brackets, and changes between compositions or stresses have to be within 50% of their size, with 80% going the right way.", "The polarisation by the tetragonal route, against spontaneous ones inferred from Y-doped HfO2 films: 12% off on 3 values (mark 20%). This met our marks.", "That polarisation, against √3 times the remanent one of (111) HfO2 films with Ce, Y or Zr: 2.1 times as large on 5 values (mark 20%); the changes are 46% off; 2 of 2 go the right way. This missed our marks. A remanent value counts only the part of a film that is polar and switches.", "The steepest slope of a uniform reversal's energy against its polarisation, on the route where it's least, against the coercive fields along c of (111) HfO2 films with Ce, Y or Zr: 7.7 times as large on 5 values (mark 50%). This missed our marks. Films switch by nuclei and moving walls.", "Barriers have no measured values. Other dopants weren't checked, nor the effects of vacancies or strain.", "VASP's r²SCAN+rVV10 differs by 4% on 22 barriers (of 74 meV per formula unit on average).", "In undoped crystals, on 24 barriers (of 106 meV per formula unit on average), the differences from the RPA are 5% for r²SCAN+rVV10, 7% for r²SCAN, 5% for PBEsol, 9% for LDA and 12% for HSE06.", "The free path is searched twice, the second time harder, and the lower sound one is kept. ", "Our DFT code warns that the Berry phases' mesh is coarse, but 2×2×4 k-points changed 15 polarisations by 0.3% at most.", "Another quasi-random arrangement of the dopants changed 48 uniform barriers by 11% on average, and 37 meV per formula unit at most."], "starting_state": {"r²SCAN+rVV10": {"a_b_c_A": [5.267, 5.059, 5.07], "volume_per_cation_site_A3": 33.77, "by_element": {"Hf": {"coordination": 6.7, "bond_A": 2.136, "bader_charge_e": 2.72}, "Zr": {"coordination": 6.7, "bond_A": 2.152, "bader_charge_e": 2.69}, "O": {"coordination": 3.4, "bond_A": 2.141, "bader_charge_e": -1.35}, "S": {"coordination": 3.3, "bond_A": 2.439, "bader_charge_e": -1.14}}, "mean_anion_shifts_from_fluorite_A": {"tetragonal_along_a": 0.36, "polar_along_c": 0.303, "antipolar_along_c": 0.301}}, "gap_eV": {"r²SCAN+rVV10": 3.76, "HSE06": 4.7}}, "uniform_reversal": {"by the tetragonal structure": {"motion": "The threefold oxygens go back through their fluorite sites, and the same layers end polar.", "barrier_meV_per_formula_unit": {"r²SCAN+rVV10": 73.1, "r²SCAN": 68.4, "PBEsol": 68.4, "LDA": 69.6, "HSE06": 66.9}, "polarisation_uC_per_cm2": {"r²SCAN+rVV10": 55.9, "r²SCAN": 53.9, "PBEsol": 56.5, "LDA": 58.8}, "steepest_slope_as_a_field_there_and_back_MV_per_cm": {"r²SCAN+rVV10": [13.5, 14.2], "r²SCAN": [11.7, 12.3], "PBEsol": [14.1, 13.9], "LDA": [15.1, 14.7]}, "reversed_state's_energy_meV_per_formula_unit": {"r²SCAN+rVV10": 1.8, "r²SCAN": 1.8, "PBEsol": 1.4, "LDA": 1.6}, "r²SCAN+rVV10": {"tetragonal_minimum": "yes", "anions'_mean_travel_against_the_cations_A": 0.604, "effective_charge_of_an_anion_over_that_travel_e": -1.95, "images": {"charge_switched_uC_per_cm2": [0.0, 7.4, 15.2, 23.7, 31.8, 38.2, 55.9, 61.8, 67.4, 83.1, 93.8, 103.0, 111.8], "energy_meV_per_formula_unit": [0.0, 10.4, 32.1, 50.6, 60.7, 62.8, 58.8, 67.7, 72.9, 66.4, 41.4, 14.6, 1.8], "largest_force_left_eV_per_A": 0.07}}, "top": {"r²SCAN+rVV10": {"a_b_c_A": [5.244, 5.094, 5.094], "volume_per_cation_site_A3": 34.02, "by_element": {"Hf": {"coordination": 6.2, "bond_A": 2.124, "bader_charge_e": 2.72}, "Zr": {"coordination": 6.3, "bond_A": 2.143, "bader_charge_e": 2.69}, "O": {"coordination": 3.1, "bond_A": 2.132, "bader_charge_e": -1.36}, "S": {"coordination": 3.8, "bond_A": 2.464, "bader_charge_e": -1.16}}, "mean_anion_shifts_from_fluorite_A": {"tetragonal_along_a": 0.3, "polar_along_c": -0.059, "antipolar_along_c": -0.039}}, "gap_eV": {"r²SCAN+rVV10": 3.91, "HSE06": 4.89}}}, "with the layers changing roles": {"motion": "The spacer layers turn polar as the polar ones turn into spacers. Halfway is the Pbcn structure, or the tetragonal one where the antipolar shift vanishes.", "barrier_meV_per_formula_unit": {"r²SCAN+rVV10": 90.3, "r²SCAN": 62.8, "PBEsol": 90.1, "HSE06": 48.2}, "HSE06_along_the_band": {"about": "The r²SCAN+rVV10 top is image 4, where the start is 0. HSE06 was run on each inner image whose r²SCAN+rVV10 energy over the start is positive and exceeds 80% of HSE06's at that top, and its highest counts as its top. Its own path wasn't relaxed.", "energy_by_image_meV_per_formula_unit": {"2": 30.5, "3": 48.2, "4": 44.2, "5": 30.4, "6": 16.1, "7": 19.7, "8": 33.9, "9": 40.9, "10": 35.2, "11": 21.8}}, "another_way": "In r²SCAN+rVV10 this band keeps an antipolar shift halfway, as the Pbcn structure does. A second band to the same state, begun by the tetragonal structure, has a barrier of 71.1 meV per formula unit. So this route's other values aren't for the lowest way to that state.", "polarisation_uC_per_cm2": {"r²SCAN+rVV10": 53.2, "r²SCAN": 50.8, "PBEsol": 53.8, "LDA": 56.4}, "steepest_slope_as_a_field_there_and_back_MV_per_cm": {"r²SCAN+rVV10": [13.7, 11.5], "r²SCAN": [11.1, 11.5], "PBEsol": [13.3, 11.6]}, "reversed_state's_energy_meV_per_formula_unit": {"r²SCAN+rVV10": 24.7, "r²SCAN": 20.9, "PBEsol": 22.2, "LDA": 26.0}, "no_field": "In LDA the band takes another way, or is too irregular for one.", "antipolar_shift_near_halfway_A": {"r²SCAN+rVV10": 0.36, "r²SCAN": 0.36, "PBEsol": 0.35, "LDA": 0.03}, "r²SCAN+rVV10": {"anions'_mean_travel_against_the_cations_A": 0.574, "effective_charge_of_an_anion_over_that_travel_e": -1.95, "images": {"charge_switched_uC_per_cm2": [0.0, 10.3, 22.4, 35.0, 46.4, 51.9, 56.5, 62.6, 68.5, 75.8, 85.2, 96.2, 106.5], "energy_meV_per_formula_unit": [0.0, 14.5, 47.7, 78.9, 90.5, 86.9, 80.7, 81.2, 84.5, 79.6, 60.6, 35.7, 24.7], "largest_force_left_eV_per_A": 0.07}}, "top": {"r²SCAN+rVV10": {"a_b_c_A": [5.536, 5.044, 5.152], "volume_per_cation_site_A3": 35.97, "by_element": {"Hf": {"coordination": 5.7, "bond_A": 2.088, "bader_charge_e": 2.72}, "Zr": {"coordination": 5.7, "bond_A": 2.101, "bader_charge_e": 2.69}, "O": {"coordination": 2.9, "bond_A": 2.094, "bader_charge_e": -1.36}, "S": {"coordination": 3.6, "bond_A": 2.481, "bader_charge_e": -1.19}}, "mean_anion_shifts_from_fluorite_A": {"tetragonal_along_a": 0.478, "polar_along_c": 0.06, "antipolar_along_c": 0.299}}, "gap_eV": {"r²SCAN+rVV10": 4.28, "HSE06": 5.24}}}, "across the cation planes": {"motion": "The threefold oxygens go on through a plane of cations, by the Pbcm structure. That moves charge the opposite way to the other two routes.", "barrier_meV_per_formula_unit": {"r²SCAN+rVV10": 131.6, "r²SCAN": 143.5, "PBEsol": 135.3, "LDA": 132.6, "HSE06": 160.7}, "polarisation_uC_per_cm2": {"r²SCAN+rVV10": 64.2, "r²SCAN": 65.7, "PBEsol": 64.0, "LDA": 63.7}, "steepest_slope_as_a_field_there_and_back_MV_per_cm": {"r²SCAN+rVV10": [14.3, 14.1], "r²SCAN": [15.1, 14.9], "PBEsol": [14.8, 14.7], "LDA": [15.1, 14.9]}, "reversed_state's_energy_meV_per_formula_unit": {"r²SCAN+rVV10": 0.9, "r²SCAN": 0.9, "PBEsol": 0.7, "LDA": 1.0}, "r²SCAN+rVV10": {"anions'_mean_travel_against_the_cations_A": 0.662, "effective_charge_of_an_anion_over_that_travel_e": -2.04, "images": {"charge_switched_uC_per_cm2": [0.0, 8.1, 18.8, 32.8, 48.3, 64.2, 79.9, 95.3, 109.4, 120.3, 128.4], "energy_meV_per_formula_unit": [0.0, 8.8, 36.2, 78.1, 116.2, 131.3, 116.4, 78.8, 37.1, 9.7, 0.9], "largest_force_left_eV_per_A": 0.03}}, "top": {"r²SCAN+rVV10": {"a_b_c_A": [5.296, 5.013, 4.976], "volume_per_cation_site_A3": 33.03, "by_element": {"Hf": {"coordination": 6.1, "bond_A": 2.116, "bader_charge_e": 2.71}, "Zr": {"coordination": 6.1, "bond_A": 2.132, "bader_charge_e": 2.67}, "O": {"coordination": 3.1, "bond_A": 2.11, "bader_charge_e": -1.35}, "S": {"coordination": 3.7, "bond_A": 2.504, "bader_charge_e": -1.18}}, "mean_anion_shifts_from_fluorite_A": {"tetragonal_along_a": 0.372, "polar_along_c": 0.622, "antipolar_along_c": 0.622}}, "gap_eV": {"r²SCAN+rVV10": 3.85, "HSE06": 4.77}}}}, "easiest_uniform_route": {"r²SCAN+rVV10": "with the layers changing roles or by the tetragonal structure (within 2 meV)", "r²SCAN": "with the layers changing roles", "note": "r²SCAN+rVV10 counts the second band with the layers changing roles. The other methods have only the first bands."}, "lowest_free_path_found": {"search": "PET-MAD relaxed 14 paths, towards 3 reversed states. The one that was kept, by its r²SCAN+rVV10 top, began as the route across the cation planes, taken by single rows of oxygen. It has 4 high summits in PET-MAD, of which r²SCAN+rVV10 refined 1. No path began from the second, lower band with the layers changing roles, which might have led to a lower one.", "barrier_meV_per_formula_unit": {"r²SCAN+rVV10": 44.9, "r²SCAN": 46.0, "PBEsol": 41.8, "LDA": 44.5, "HSE06": 49.4}, "PET-MAD": {"deepest_well_on_the_way_under_both_polar_states_meV_per_formula_unit": 17}, "r²SCAN+rVV10": {"barrier_eV_per_cell": 1.44, "barrier_over_the_lowest_uniform_one": 0.63, "rows_of_oxygen_at_the_top": {"under a fifth of the way": 4, "on their way": 4, "over four fifths of the way": 0}}, "top": {"r²SCAN+rVV10": {"a_b_c_A": [5.27, 5.036, 5.083], "volume_per_cation_site_A3": 33.72, "by_element": {"Hf": {"coordination": 6.6, "bond_A": 2.133, "bader_charge_e": 2.71}, "Zr": {"coordination": 6.5, "bond_A": 2.144, "bader_charge_e": 2.68}, "O": {"coordination": 3.3, "bond_A": 2.133, "bader_charge_e": -1.35}, "S": {"coordination": 3.4, "bond_A": 2.469, "bader_charge_e": -1.16}}, "mean_anion_shifts_from_fluorite_A": {"tetragonal_along_a": 0.349, "polar_along_c": 0.447, "antipolar_along_c": 0.446}}, "gap_eV": {"r²SCAN+rVV10": 3.76, "HSE06": 4.67}}}, "changes": {"from": "Hf0.5Zr0.5O2, stress-free", "the barrier to uniform reversal by the tetragonal structure, in meV per formula unit": {"r²SCAN+rVV10": 10.9, "r²SCAN": 7.3, "PBEsol": 9.2, "LDA": 12.7, "HSE06": 7.5, "methods_agree_on_the_sign": "yes"}, "the barrier to uniform reversal with the layers changing roles, in meV per formula unit": {"r²SCAN+rVV10": -8.0, "r²SCAN": -7.3, "PBEsol": -7.2, "HSE06": -6.1, "methods_agree_on_the_sign": "yes among these, but there is no value in LDA"}, "the barrier to uniform reversal across the cation planes, in meV per formula unit": {"r²SCAN+rVV10": -16.6, "r²SCAN": -18.3, "PBEsol": -17.1, "LDA": -15.7, "HSE06": -20.8, "methods_agree_on_the_sign": "yes"}, "the barrier on the lowest free path found, in meV per formula unit": {"r²SCAN+rVV10": -11.9, "r²SCAN": -15.4, "PBEsol": -14.5, "LDA": -11.4, "methods_agree_on_the_sign": "yes"}, "the polarisation that reverses by the tetragonal structure, in μC/cm²": {"r²SCAN+rVV10": 2.1, "r²SCAN": 1.9, "PBEsol": 2.0, "LDA": 2.1, "methods_agree_on_the_sign": "yes"}, "the polarisation that reverses across the cation planes, in μC/cm²": {"r²SCAN+rVV10": -3.1, "r²SCAN": -2.8, "PBEsol": -3.0, "LDA": -3.0, "methods_agree_on_the_sign": "yes"}}, "r²SCAN+rVV10_structure_at_the_top_by_the_tetragonal_structure": {"cell_A": [[10.488, 0.0, 0.0], [0.0, 10.189, 0.0], [0.0, 0.0, 10.188]], "fractional_positions": {"Hf": "0.9962 0.0041 0.0335; 0.9984 0.0113 0.5336; 0.9840 0.2465 0.8125; 0.9790 0.5292 0.5240; 0.0016 0.7567 0.2734; 0.2631 0.2344 0.5124; 0.2432 0.7437 0.5206; 0.5117 0.2419 0.2705; 0.5025 0.2506 0.7626; 0.4892 0.5017 0.0152; 0.4895 0.4994 0.5151; 0.5058 0.7473 0.2661; 0.7521 0.0115 0.7773; 0.7356 0.2659 0.0252; 0.7496 0.2646 0.5287; 0.7456 0.7580 0.0250", "Zr": "0.0028 0.2557 0.2857; 0.9991 0.5065 0.0302; 0.0031 0.7564 0.7797; 0.2496 0.9955 0.2673; 0.2564 0.9944 0.7675; 0.2516 0.2455 0.0178; 0.2483 0.4939 0.2683; 0.2517 0.4958 0.7694; 0.2488 0.7483 0.0223; 0.5016 0.0008 0.0175; 0.5012 0.9935 0.5107; 0.4972 0.7496 0.7645; 0.7620 0.0101 0.2810; 0.7496 0.5071 0.2746; 0.7424 0.5158 0.7779; 0.7465 0.7629 0.5309", "O": "0.1544 0.1214 0.1397; 0.1024 0.1097 0.3891; 0.1678 0.0955 0.6242; 0.0983 0.1136 0.8951; 0.0896 0.3793 0.1533; 0.1690 0.3501 0.3787; 0.1417 0.3703 0.9047; 0.1497 0.6257 0.1441; 0.0919 0.6161 0.3903; 0.1432 0.6206 0.6421; 0.0968 0.6195 0.8941; 0.0975 0.8714 0.1372; 0.1603 0.8553 0.3775; 0.0914 0.8616 0.6313; 0.1582 0.8634 0.8821; 0.4066 0.1360 0.1364; 0.3616 0.1171 0.3848; 0.4101 0.1235 0.6373; 0.3490 0.1298 0.8859; 0.3392 0.3915 0.1201; 0.4101 0.3742 0.3766; 0.3503 0.3745 0.6277; 0.3983 0.3815 0.8759; 0.4008 0.6306 0.1471; 0.3425 0.6156 0.4033; 0.3939 0.6189 0.6506; 0.3471 0.6252 0.8993; 0.3484 0.8844 0.1315; 0.4055 0.8700 0.3853; 0.3487 0.8692 0.6354; 0.4070 0.8819 0.8840; 0.6571 0.1247 0.1479; 0.6080 0.1199 0.3956; 0.6588 0.1332 0.6506; 0.5982 0.1304 0.8946; 0.5883 0.3706 0.1333; 0.6566 0.3665 0.3846; 0.5922 0.3731 0.6314; 0.6420 0.3793 0.8878; 0.6511 0.6230 0.1408; 0.5938 0.6180 0.3887; 0.6417 0.6289 0.6424; 0.5945 0.6298 0.8943; 0.5973 0.8700 0.1379; 0.6549 0.8724 0.3901; 0.5983 0.8775 0.6427; 0.6564 0.8798 0.8938; 0.9083 0.1196 0.1651; 0.8549 0.1336 0.4134; 0.9073 0.1312 0.6673; 0.8445 0.1308 0.9148; 0.8394 0.3706 0.1579; 0.9041 0.3863 0.4041; 0.8342 0.3941 0.6515; 0.8857 0.3821 0.9131; 0.9000 0.6252 0.1570; 0.8431 0.6350 0.4039; 0.8880 0.6445 0.6540; 0.8471 0.6341 0.9033; 0.8493 0.8760 0.1484; 0.9092 0.8849 0.3965; 0.8444 0.8935 0.6441; 0.9055 0.8858 0.8970", "S": "0.0912 0.3535 0.6362"}}, "notes_on_the_results": {"doubts": ["In LDA the band with the layers changing roles settled on another way than in r²SCAN+rVV10, so its top (71.9 meV per formula unit) isn't counted as this route's barrier."]}, "run_times": ["tighter r²SCAN+rVV10 relaxations of the phases in our DFT code, 5 runs (96 atoms): 53 to 95 s each on 8 vCPUs (AMD EPYC 9755).", "one route's r²SCAN+rVV10 relaxations and elastic bands in our DFT code, with starts and steps from PET-MAD, 5 runs (96 atoms): 621 to 1,505 s each on 8 vCPUs (AMD EPYC 9755).", "a search for paths with PET-MAD, and its r²SCAN+rVV10 saddles in our DFT code, 2 runs (96 atoms): 1,386 to 1,982 s each on 16 vCPUs (AMD EPYC 9755).", "r²SCAN+rVV10 single points in our DFT code, with a search for lower electronic states and Bader charges (96 atoms): 2,435 s on 8 vCPUs (AMD EPYC 9755).", "the phases, bands and saddle relaxed again in r²SCAN, in our DFT code, with steps from PET-MAD (96 atoms): 2,162 s on 8 vCPUs (AMD EPYC 9755).", "tighter r²SCAN relaxations of the phases in our DFT code (96 atoms): 320 s on 8 vCPUs (AMD EPYC 9755).", "r²SCAN single points in our DFT code, with a search for lower electronic states (96 atoms): 857 s on 8 vCPUs (AMD EPYC 9755).", "the phases, bands and saddle relaxed again in PBEsol, in our DFT code, with steps from PET-MAD (96 atoms): 1,604 s on 8 vCPUs (AMD EPYC 9755).", "tighter PBEsol relaxations of the phases in our DFT code (96 atoms): 401 s on 8 vCPUs (AMD EPYC 9755).", "PBEsol single points in our DFT code, with a search for lower electronic states (96 atoms): 243 s on 8 vCPUs (AMD EPYC 9755).", "the phases, bands and saddle relaxed again in LDA, in our DFT code, with steps from PET-MAD (96 atoms): 2,341 s on 8 vCPUs (AMD EPYC 9755).", "tighter LDA relaxations of the phases in our DFT code (96 atoms): 190 s on 8 vCPUs (AMD EPYC 9755).", "LDA single points in our DFT code, with a search for lower electronic states (96 atoms): 226 s on 8 vCPUs (AMD EPYC 9755).", "HSE06 single points in our DFT code, with a search for lower electronic states, 2 runs (96 atoms): 75 to 87 s each on one H100.", "r²SCAN+rVV10 single points in our DFT code, with a search for lower electronic states and Berry phases (96 atoms): 2,176 s on 8 vCPUs (AMD EPYC 9755).", "r²SCAN single points in our DFT code, with a search for lower electronic states and Berry phases (96 atoms): 2,854 s on 8 vCPUs (AMD EPYC 9755).", "PBEsol single points in our DFT code, with a search for lower electronic states and Berry phases (96 atoms): 748 s on 8 vCPUs (AMD EPYC 9755).", "LDA single points in our DFT code, with a search for lower electronic states and Berry phases (96 atoms): 741 s on 8 vCPUs (AMD EPYC 9755).", "r²SCAN+rVV10 single points in our DFT code, with a search for lower electronic states (96 atoms): 185 s on 8 vCPUs (AMD EPYC 9755)."]}